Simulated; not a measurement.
{"material": "Al₀.₁₈₇₅Ga₀.₈₁₂₅P/Zn₀.₈₇₅Mg₀.₁₂₅S on Al₀.₁₈₇₅Ga₀.₈₁₂₅P(110)", "family": "junctions between semiconductors of different families", "design": {"substrate": "Al0.1875Ga0.8125P", "face": "110", "first": "Al0.1875Ga0.8125P", "second": "Zn0.875Mg0.125S"}, "junction": "Al₀.₁₈₇₅Ga₀.₈₁₂₅P/Zn₀.₈₇₅Mg₀.₁₂₅S on Al₀.₁₈₇₅Ga₀.₈₁₂₅P(110)", "substrate": "Al0.1875Ga0.8125P", "face": "110", "method": "VASP. Each layer is strained to the substrate's lattice and relaxed in r²SCAN+rVV10. Its band edges are HSE06's, plus the shift that spin–orbit coupling gives the valence edge in r²SCAN. A superlattice of the two, relaxed in r²SCAN, lines them up. An alloy's conduction edge is the centre of its lowest unfolded valley. Its valence edge comes from the centre of its cell's three top levels, split again by the standard three-band formula, with its parents' calculated splitting under this strain and the cell's own strength of spin–orbit coupling.", "check_against_measurements": {"summary": "Against 14 measured junctions between families, the barrier for holes missed by 0.38 eV on average and by up to 0.75. Ten have germanium or its tin alloy as one side, six of them from one laboratory, and all ten steps came out too large in size. Only two join a III–V to a II–VI, and both came out about 0.2 eV too small. The other two, with silicon and copper chloride, came out 0.6 eV too small, and silicon-rich layers were left out of these rules after that was seen. Ten were measured on (001), where the offset depends on the interface's make-up, and all were calculated on (110). Barriers for electrons missed by 0.34 on average, their changes were no better than predicting none, and the gaps weren't scored.", "properties": {"barrier for holes": {"bar": "missed, with values 0.38 eV off on average against a bar of 0.34, though its error in a change is 0.17 where predicting no change has 0.49", "least_change_taken_as_resolved": "0.65 eV"}}, "failed": {"barrier for electrons": "an error in a change of 0.34 eV, against a bar of 0.17 and 0.33 for predicting no change"}}, "limits": "The atoms are at rest and the interfaces abrupt. Each layer is taken as coherent and uniform, whether or not it could be grown so. This method's gaps are mostly too small, by up to about 0.3 eV in cubic III–V compounds, 0.5 in cubic II–VI ones and 0.9 in ZnO, so it can close a narrow gap that is really open. Real interfaces between families mix and dope each other, which is left out. Against the centre of the top levels in cells of 256 atoms, in r²SCAN without spin–orbit coupling, an alloy's valence edge was mostly within 0.04 eV, but up to 0.12 too low in alloys of very unlike anions, whose highest, partly localised level lay up to 0.18 above it. The small cell also mixes the valleys, so the conduction edge can lie 0.3 eV above the cell's lowest level, and is then uncertain by about 0.1.", "definition": "A barrier is the step in energy that a carrier meets in passing from the first layer into the second, as the mean of the superlattice's two interfaces. For electrons it is the second layer's conduction edge less the first's, and for holes the first layer's valence edge less the second's.", "barriers_eV": {"HSE06": {"electrons": -0.006, "holes": 1.145}, "HSE06 with spin–orbit coupling": {"electrons": -0.006, "holes": 1.162}}, "alignment_as_calculated": "of type II, with electrons in the second layer and holes in the first, whose edges lie 2.24 eV apart, though its smaller barrier is near enough to zero for the method's error to change the type", "first_layer": {"material": "Al0.1875Ga0.8125P", "cell": "one special quasirandom structure of 32 atoms", "unstrained_a_by_Vegards_law_A": 5.44, "mean_strain_in_plane_percent": 0.0, "strain_along_growth_axis_percent": 0.09, "mean_tensile_stress_in_plane_GPa": -0.0, "mean_bond_lengths_A": {"Al–P": 2.357, "Ga–P": 2.356}, "band_gap_eV": {"HSE06": 2.271, "HSE06 with spin–orbit coupling": 2.245}, "HSE06_valleys_above_conduction_edge_eV": {"X": [0.0, 0.0, 0.0], "Δ": [0.01, 0.01, 0.01], "L": [0.39, 0.39, 0.4, 0.4], "Γ": [0.77]}, "splitting_of_top_two_valence_bands_from_its_parents_under_this_strain_eV": 0.0, "small_cells_own_highest_level_above_the_valence_edge_eV": 0.004, "structure_before_relaxing": {"cell_A": [[7.693, 0.0, 0.0], [0.0, 10.88, 0.0], [0.0, 0.0, 7.693]], "symbols": ["Al", "P", "Ga", "P", "Ga", "P", "Ga", "P", "Al", "P", "Ga", "P", "Ga", "P", "Ga", "P", "Ga", "P", "Ga", "P", "Ga", "P", "Ga", "P", "Al", "P", "Ga", "P", "Ga", "P", "Ga", "P"], "positions_A": [[0.0, 0.0, 0.962], [0.0, 1.36, 2.885], [1.923, 2.72, 2.885], [1.923, 4.08, 0.962], [0.0, 0.0, 4.808], [0.0, 1.36, 6.732], [1.923, 2.72, 6.732], [1.923, 4.08, 4.808], [0.0, 5.44, 0.962], [0.0, 6.8, 2.885], [1.923, 8.16, 2.885], [1.923, 9.52, 0.962], [0.0, 5.44, 4.808], [0.0, 6.8, 6.732], [1.923, 8.16, 6.732], [1.923, 9.52, 4.808], [3.847, 0.0, 0.962], [3.847, 1.36, 2.885], [5.77, 2.72, 2.885], [5.77, 4.08, 0.962], [3.847, 0.0, 4.808], [3.847, 1.36, 6.732], [5.77, 2.72, 6.732], [5.77, 4.08, 4.808], [3.847, 5.44, 0.962], [3.847, 6.8, 2.885], [5.77, 8.16, 2.885], [5.77, 9.52, 0.962], [3.847, 5.44, 4.808], [3.847, 6.8, 6.732], [5.77, 8.16, 6.732], [5.77, 9.52, 4.808]]}, "structure_after_relaxing": {"cell_A": [[7.693, 0.0, 0.0], [0.0, 10.88, 0.0], [0.0, 0.0, 7.701]], "symbols": ["Al", "P", "Ga", "P", "Ga", "P", "Ga", "P", "Al", "P", "Ga", "P", "Ga", "P", "Ga", "P", "Ga", "P", "Ga", "P", "Ga", "P", "Ga", "P", "Al", "P", "Ga", "P", "Ga", "P", "Ga", "P"], "positions_A": [[-0.0, 0.001, 0.963], [0.0, 1.359, 2.889], [1.924, 2.719, 2.891], [1.924, 4.077, 0.963], [-0.0, 0.001, 4.813], [-0.0, 1.359, 6.736], [1.924, 2.719, 6.735], [1.925, 4.081, 4.813], [-0.0, 5.438, 0.963], [0.0, 6.801, 2.888], [1.925, 8.162, 2.891], [1.924, 9.519, 0.963], [0.0, 5.442, 4.813], [0.0, 6.801, 6.738], [1.925, 8.162, 6.734], [1.924, 9.523, 4.813], [3.847, 0.0, 0.963], [3.847, 1.358, 2.889], [5.769, 2.719, 2.891], [5.77, 4.077, 0.963], [3.847, 0.0, 4.813], [3.847, 1.358, 6.736], [5.769, 2.719, 6.735], [5.769, 4.081, 4.813], [3.847, 5.438, 0.963], [3.847, 6.799, 2.889], [5.768, 8.162, 2.891], [5.769, 9.519, 0.963], [3.847, 5.442, 4.813], [3.847, 6.799, 6.737], [5.768, 8.162, 6.734], [5.77, 9.523, 4.813]]}}, "second_layer": {"material": "Zn0.875Mg0.125S", "cell": "one special quasirandom structure of 32 atoms", "unstrained_a_by_Vegards_law_A": 5.406, "mean_strain_in_plane_percent": 0.63, "strain_along_growth_axis_percent": -0.51, "mean_tensile_stress_in_plane_GPa": 0.9, "mean_bond_lengths_A": {"Mg–S": 2.416, "Zn–S": 2.337}, "band_gap_eV": {"HSE06": 3.41, "HSE06 with spin–orbit coupling": 3.401}, "HSE06_valleys_above_conduction_edge_eV": {"Γ": [0.0], "X": [0.93, 0.94, 0.95], "Δ": [1.09, 1.09, 1.1], "L": [1.18, 1.18, 1.27, 1.26]}, "splitting_of_top_two_valence_bands_from_its_parents_under_this_strain_eV": 0.048, "small_cells_own_highest_level_above_the_valence_edge_eV": -0.001, "structure_before_relaxing": {"cell_A": [[7.693, 0.0, 0.0], [0.0, 10.88, 0.0], [0.0, 0.0, 7.617]], "symbols": ["Zn", "S", "Zn", "S", "Zn", "S", "Zn", "S", "Zn", "S", "Zn", "S", "Zn", "S", "Zn", "S", "Zn", "S", "Zn", "S", "Mg", "S", "Zn", "S", "Zn", "S", "Zn", "S", "Zn", "S", "Mg", "S"], "positions_A": [[0.0, 0.0, 0.952], [0.0, 1.36, 2.856], [1.923, 2.72, 2.856], [1.923, 4.08, 0.952], [0.0, 0.0, 4.76], [0.0, 1.36, 6.664], [1.923, 2.72, 6.664], [1.923, 4.08, 4.76], [0.0, 5.44, 0.952], [0.0, 6.8, 2.856], [1.923, 8.16, 2.856], [1.923, 9.52, 0.952], [0.0, 5.44, 4.76], [0.0, 6.8, 6.664], [1.923, 8.16, 6.664], [1.923, 9.52, 4.76], [3.847, 0.0, 0.952], [3.847, 1.36, 2.856], [5.77, 2.72, 2.856], [5.77, 4.08, 0.952], [3.847, 0.0, 4.76], [3.847, 1.36, 6.664], [5.77, 2.72, 6.664], [5.77, 4.08, 4.76], [3.847, 5.44, 0.952], [3.847, 6.8, 2.856], [5.77, 8.16, 2.856], [5.77, 9.52, 0.952], [3.847, 5.44, 4.76], [3.847, 6.8, 6.664], [5.77, 8.16, 6.664], [5.77, 9.52, 4.76]]}, "structure_after_relaxing": {"cell_A": [[7.693, 0.0, 0.0], [0.0, 10.88, 0.0], [0.0, 0.0, 7.606]], "symbols": ["Zn", "S", "Zn", "S", "Zn", "S", "Zn", "S", "Zn", "S", "Zn", "S", "Zn", "S", "Zn", "S", "Zn", "S", "Zn", "S", "Mg", "S", "Zn", "S", "Zn", "S", "Zn", "S", "Zn", "S", "Mg", "S"], "positions_A": [[0.012, 0.015, 0.962], [0.009, 1.383, 2.855], [1.915, 2.733, 2.843], [1.918, 4.084, 0.958], [0.009, 0.011, 4.746], [0.003, 1.37, 6.656], [1.915, 2.733, 6.665], [1.924, 4.071, 4.748], [0.01, 5.415, 0.961], [-0.002, 6.785, 2.845], [1.912, 8.135, 2.842], [1.926, 9.525, 0.951], [0.012, 5.415, 4.743], [0.053, 6.735, 6.661], [1.912, 8.131, 6.668], [1.863, 9.469, 4.756], [3.837, 0.022, 0.959], [3.843, 1.436, 2.8], [5.783, 2.736, 2.844], [5.777, 4.098, 0.952], [3.827, 0.008, 4.739], [3.846, 1.419, 6.703], [5.781, 2.733, 6.665], [5.772, 4.085, 4.754], [3.837, 5.418, 0.962], [3.849, 6.801, 2.851], [5.781, 8.144, 2.841], [5.769, 9.579, 1.002], [3.837, 5.417, 4.744], [3.792, 6.75, 6.657], [5.78, 8.136, 6.667], [5.82, 9.527, 4.703]]}}, "superlattice_before_relaxing": {"cell_A": [[7.693, 0.0, 0.0], [0.0, 10.88, 0.0], [0.0, 0.0, 30.613]], "symbols": ["Al", "P", "Ga", "P", "Ga", "P", "Ga", "P", "Al", "P", "Ga", "P", "Ga", "P", "Ga", "P", "Ga", "P", "Ga", "P", "Ga", "P", "Ga", "P", "Al", "P", "Ga", "P", "Ga", "P", "Ga", "P", "Al", "P", "Ga", "P", "Ga", "P", "Ga", "P", "Al", "P", "Ga", "P", "Ga", "P", "Ga", "P", "Ga", "P", "Ga", "P", "Ga", "P", "Ga", "P", "Al", "P", "Ga", "P", "Ga", "P", "Ga", "P", "Zn", "S", "Zn", "S", "Zn", "S", "Zn", "S", "Zn", "S", "Zn", "S", "Zn", "S", "Zn", "S", "Zn", "S", "Zn", "S", "Mg", "S", "Zn", "S", "Zn", "S", "Zn", "S", "Zn", "S", "Mg", "S", "Zn", "S", "Zn", "S", "Zn", "S", "Zn", "S", "Zn", "S", "Zn", "S", "Zn", "S", "Zn", "S", "Zn", "S", "Zn", "S", "Mg", "S", "Zn", "S", "Zn", "S", "Zn", "S", "Zn", "S", "Mg", "S"], "positions_A": [[7.693, 0.001, 0.963], [-0.0, 1.359, 2.889], [1.924, 2.719, 2.891], [1.924, 4.077, 0.963], [-0.0, 0.001, 4.813], [7.693, 1.359, 6.736], [1.924, 2.719, 6.735], [1.925, 4.081, 4.813], [-0.0, 5.438, 0.963], [0.0, 6.801, 2.888], [1.925, 8.162, 2.891], [1.924, 9.519, 0.963], [-0.0, 5.442, 4.813], [-0.0, 6.801, 6.738], [1.925, 8.162, 6.734], [1.924, 9.523, 4.813], [3.847, 0.0, 0.963], [3.847, 1.358, 2.889], [5.769, 2.719, 2.891], [5.77, 4.077, 0.963], [3.847, 0.0, 4.813], [3.847, 1.358, 6.736], [5.769, 2.719, 6.735], [5.769, 4.081, 4.813], [3.847, 5.438, 0.963], [3.847, 6.799, 2.889], [5.768, 8.162, 2.891], [5.769, 9.519, 0.963], [3.847, 5.442, 4.813], [3.847, 6.799, 6.737], [5.768, 8.162, 6.734], [5.77, 9.523, 4.813], [7.693, 0.001, 8.663], [-0.0, 1.359, 10.59], [1.924, 2.719, 10.592], [1.924, 4.077, 8.663], [-0.0, 0.001, 12.513], [7.693, 1.359, 14.437], [1.924, 2.719, 14.435], [1.925, 4.081, 12.513], [-0.0, 5.438, 8.663], [0.0, 6.801, 10.588], [1.925, 8.162, 10.592], [1.924, 9.519, 8.663], [-0.0, 5.442, 12.513], [-0.0, 6.801, 14.438], [1.925, 8.162, 14.435], [1.924, 9.523, 12.513], [3.847, 0.0, 8.663], [3.847, 1.358, 10.59], [5.769, 2.719, 10.591], [5.77, 4.077, 8.663], [3.847, 0.0, 12.513], [3.847, 1.358, 14.437], [5.769, 2.719, 14.435], [5.769, 4.081, 12.513], [3.847, 5.438, 8.663], [3.847, 6.799, 10.589], [5.768, 8.162, 10.592], [5.769, 9.519, 8.663], [3.847, 5.442, 12.513], [3.847, 6.799, 14.437], [5.768, 8.162, 14.435], [5.77, 9.523, 12.513], [0.012, 0.015, 16.363], [0.009, 1.383, 18.256], [1.915, 2.733, 18.244], [1.918, 4.084, 16.359], [0.009, 0.011, 20.147], [0.003, 1.37, 22.057], [1.915, 2.733, 22.066], [1.924, 4.071, 20.149], [0.01, 5.415, 16.362], [7.691, 6.785, 18.246], [1.912, 8.135, 18.243], [1.926, 9.525, 16.352], [0.012, 5.415, 20.144], [0.053, 6.735, 22.062], [1.912, 8.131, 22.069], [1.863, 9.469, 20.157], [3.837, 0.022, 16.36], [3.843, 1.436, 18.201], [5.783, 2.736, 18.245], [5.777, 4.098, 16.353], [3.827, 0.008, 20.14], [3.846, 1.419, 22.104], [5.781, 2.733, 22.066], [5.772, 4.085, 20.155], [3.837, 5.418, 16.363], [3.849, 6.801, 18.252], [5.781, 8.144, 18.242], [5.769, 9.579, 16.403], [3.837, 5.417, 20.145], [3.792, 6.75, 22.058], [5.78, 8.136, 22.068], [5.82, 9.527, 20.104], [0.012, 0.015, 23.969], [0.009, 1.383, 25.862], [1.915, 2.733, 25.851], [1.918, 4.084, 23.965], [0.009, 0.011, 27.753], [0.003, 1.37, 29.663], [1.915, 2.733, 29.673], [1.924, 4.071, 27.755], [0.01, 5.415, 23.968], [7.691, 6.785, 25.852], [1.912, 8.135, 25.849], [1.926, 9.525, 23.959], [0.012, 5.415, 27.75], [0.053, 6.735, 29.668], [1.912, 8.131, 29.676], [1.863, 9.469, 27.763], [3.837, 0.022, 23.967], [3.843, 1.436, 25.807], [5.783, 2.736, 25.851], [5.777, 4.098, 23.959], [3.827, 0.008, 27.746], [3.846, 1.419, 29.71], [5.781, 2.733, 29.672], [5.772, 4.085, 27.761], [3.837, 5.418, 23.969], [3.849, 6.801, 25.859], [5.781, 8.144, 25.848], [5.769, 9.579, 24.009], [3.837, 5.417, 27.751], [3.792, 6.75, 29.664], [5.78, 8.136, 29.674], [5.82, 9.527, 27.711]]}, "superlattice_after_relaxing": {"cell_A": [[7.693, 0.0, 0.0], [0.0, 10.88, 0.0], [0.0, 0.0, 30.613]], "symbols": ["Al", "P", "Ga", "P", "Ga", "P", "Ga", "P", "Al", "P", "Ga", "P", "Ga", "P", "Ga", "P", "Ga", "P", "Ga", "P", "Ga", "P", "Ga", "P", "Al", "P", "Ga", "P", "Ga", "P", "Ga", "P", "Al", "P", "Ga", "P", "Ga", "P", "Ga", "P", "Al", "P", "Ga", "P", "Ga", "P", "Ga", "P", "Ga", "P", "Ga", "P", "Ga", "P", "Ga", "P", "Al", "P", "Ga", "P", "Ga", "P", "Ga", "P", "Zn", "S", "Zn", "S", "Zn", "S", "Zn", "S", "Zn", "S", "Zn", "S", "Zn", "S", "Zn", "S", "Zn", "S", "Zn", "S", "Mg", "S", "Zn", "S", "Zn", "S", "Zn", "S", "Zn", "S", "Mg", "S", "Zn", "S", "Zn", "S", "Zn", "S", "Zn", "S", "Zn", "S", "Zn", "S", "Zn", "S", "Zn", "S", "Zn", "S", "Zn", "S", "Mg", "S", "Zn", "S", "Zn", "S", "Zn", "S", "Zn", "S", "Mg", "S"], "positions_A": [[7.691, 0.058, 0.995], [0.004, 1.453, 2.892], [1.921, 2.813, 2.93], [1.921, 4.117, 0.988], [-0.001, 0.086, 4.814], [7.694, 1.446, 6.739], [1.924, 2.808, 6.75], [1.924, 4.179, 4.839], [0.012, 5.454, 1.013], [-0.002, 6.893, 2.881], [1.923, 8.255, 2.899], [1.914, 9.581, 0.957], [-0.002, 5.535, 4.814], [0.0, 6.888, 6.744], [1.925, 8.247, 6.746], [1.924, 9.607, 4.827], [3.842, 0.028, 1.07], [3.842, 1.46, 2.923], [5.772, 2.814, 2.905], [5.772, 4.141, 0.966], [3.848, 0.083, 4.831], [3.847, 1.447, 6.747], [5.771, 2.807, 6.746], [5.769, 4.171, 4.827], [3.835, 5.454, 0.999], [3.849, 6.892, 2.874], [5.77, 8.266, 2.911], [5.774, 9.614, 0.998], [3.849, 5.536, 4.809], [3.848, 6.887, 6.741], [5.769, 8.248, 6.756], [5.77, 9.606, 4.842], [7.695, 0.087, 8.666], [0.001, 1.444, 10.593], [1.925, 2.804, 10.602], [1.924, 4.165, 8.678], [0.002, 0.093, 12.521], [7.695, 1.404, 14.465], [1.924, 2.731, 14.38], [1.924, 4.17, 12.526], [0.001, 5.523, 8.665], [0.001, 6.885, 10.588], [1.926, 8.246, 10.603], [1.924, 9.606, 8.676], [0.002, 5.534, 12.517], [0.001, 6.852, 14.454], [1.926, 8.178, 14.388], [1.925, 9.612, 12.528], [3.848, 0.086, 8.667], [3.848, 1.445, 10.588], [5.771, 2.805, 10.602], [5.771, 4.165, 8.675], [3.848, 0.093, 12.509], [3.847, 1.404, 14.446], [5.772, 2.731, 14.383], [5.772, 4.171, 12.527], [3.847, 5.523, 8.665], [3.848, 6.882, 10.592], [5.77, 8.246, 10.602], [5.771, 9.607, 8.68], [3.847, 5.533, 12.522], [3.848, 6.849, 14.461], [5.771, 8.175, 14.377], [5.771, 9.613, 12.523], [-0.0, -0.014, 16.309], [0.005, 1.298, 18.259], [1.916, 2.646, 18.216], [1.921, 4.051, 16.34], [0.008, -0.074, 20.143], [0.001, 1.283, 22.056], [1.914, 2.644, 22.052], [1.924, 3.979, 20.131], [0.0, 5.43, 16.288], [7.692, 6.695, 18.257], [1.911, 8.041, 18.242], [1.924, 9.471, 16.37], [0.011, 5.324, 20.143], [0.051, 6.652, 22.059], [1.913, 8.046, 22.059], [1.869, 9.391, 20.149], [3.849, -0.014, 16.283], [3.846, 1.345, 18.189], [5.781, 2.647, 18.23], [5.774, 4.047, 16.347], [3.832, -0.074, 20.129], [3.846, 1.328, 22.097], [5.779, 2.644, 22.054], [5.771, 3.996, 20.143], [3.848, 5.433, 16.302], [3.847, 6.716, 18.27], [5.781, 8.044, 18.211], [5.771, 9.471, 16.348], [3.837, 5.327, 20.146], [3.796, 6.667, 22.057], [5.781, 8.051, 22.036], [5.818, 9.443, 20.071], [0.008, -0.075, 23.963], [0.005, 1.293, 25.861], [1.915, 2.639, 25.833], [1.916, 3.997, 23.952], [0.007, -0.089, 27.746], [-0.001, 1.31, 29.656], [1.92, 2.728, 29.744], [1.922, 3.971, 27.741], [0.007, 5.328, 23.962], [7.69, 6.697, 25.853], [1.912, 8.047, 25.834], [1.924, 9.439, 23.948], [0.012, 5.309, 27.738], [0.067, 6.667, 29.666], [1.916, 8.15, 29.737], [1.869, 9.383, 27.743], [3.837, -0.068, 23.961], [3.843, 1.338, 25.814], [5.778, 2.643, 25.834], [5.775, 4.01, 23.947], [3.829, -0.077, 27.764], [3.846, 1.355, 29.728], [5.772, 2.731, 29.737], [5.77, 3.991, 27.744], [3.837, 5.33, 23.962], [3.846, 6.711, 25.858], [5.777, 8.055, 25.823], [5.768, 9.486, 23.983], [3.834, 5.309, 27.734], [3.782, 6.68, 29.654], [5.779, 8.083, 29.668], [5.814, 9.437, 27.685]]}, "run_times": ["r²SCAN+rVV10 relaxation of a strained layer in VASP, 2 runs (32 atoms): 839 to 1,573 s each on 16 vCPUs (AMD EPYC).", "r²SCAN and HSE06 levels of a strained layer in VASP, 2 runs (32 atoms): 1,523 to 2,093 s each on 16 vCPUs (AMD EPYC).", "r²SCAN levels of a strained layer, without and with spin–orbit coupling, in VASP, 2 runs (32 atoms): 648 to 691 s each on 16 vCPUs (AMD EPYC, Intel Xeon).", "r²SCAN relaxation of the superlattice in VASP (128 atoms): 2,397 s on 60 vCPUs (AMD EPYC)."]}